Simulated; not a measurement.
{"formula": "Rb2BiScTe4", "space_group": "P2/m", "property": "refractive index and optical absorption", "method": {"name": "r²SCAN+rVV10 by independent particles, moved to HSE06's gap, without excitons, local fields, phonons or spin–orbit coupling", "program": "dft", "known_error": "In our tests on 54 crystals with direct gaps over 1.2 eV, it missed the refractive index measured below the gap by 3% on average, while Abbe numbers were about a quarter too high, and absorption near the edge was often only half the measured."}, "notes": ["If p, d or f levels of Bi and Te form a band edge, spin–orbit coupling mixes them, which can shrink the spread between polarisations.", "The onsets share the error of HSE06's gap. In our tests on 56 compounds of Tl, Pb or Bi, HSE06 without spin–orbit coupling missed the measured gap by 0.5 eV on average, and was usually too wide.", "Coordinates of k are in the reciprocal axes of the conventional cell.", "The remaining notes are on the crystal's structure and ground state.", "Without spin–orbit coupling, the gap in r²SCAN+rVV10 of a compound of Pb, Bi or Po can be far wider than the real one, as it is in PbTe and Bi₂Te₃.", "With spin–orbit coupling a gap in r²SCAN+rVV10 is usually too narrow, so it needn't be nearer the real one than the gap without."], "caution": "Some of these results are doubtful; see the notes after them.", "values": {"refractive_index_at_long_wavelengths": 2.95, "electronic_permittivity": 8.72, "refractive_index_at_589_nm": 3.88, "refractive_index_at_589_nm_by_polarisation": {"nearly perpendicular to the ab plane": 3.04, "along b": 4.18, "at 3° from a": 4.29}, "birefringence_at_long_wavelengths": 0.436, "birefringence_at_589_nm": 1.246, "abbe_number": null, "onset_of_direct_absorption_at_1_per_μm_eV": 2.16, "onset_above_band_gap_eV": 0.04, "onset_of_direct_absorption_at_10_per_μm_eV": 2.3, "direct_absorption_at_589_nm_per_μm": 0, "efficiency_of_an_ideal_solar_cell_0.5_μm_thick_by_direct_absorption_percent": 18.9}, "structure": {"cell": {"a": 7.75, "b": 4.424, "c": 8.776, "beta": 106.65}, "sites": [["Rb", "1a", 0, 0, 0], ["Rb", "1e", 0.5, 0.5, 0], ["Bi", "1f", 0, 0.5, 0.5], ["Sc", "1g", 0.5, 0, 0.5], ["Te", "2m", 0.2492, 0, 0.7001], ["Te", "2n", 0.2825, 0.5, 0.3065]], "relaxed_in": "r²SCAN+rVV10", "starting_structure": "a calculated one from the Alexandria database"}, "ground_state": {"method": "r²SCAN+rVV10", "program": "dft", "energy_above_hull_meV_per_atom": 7, "magnetic_order": "none"}, "notes_on_the_results": {"notes": ["Every transition is moved up by 0.29 eV, which makes the least direct gap 2.16 eV, as in HSE06. The band gap in HSE06 is 2.11 eV, and without phonons nothing is absorbed between the two.", "The transition across r²SCAN+rVV10's least direct gap, at the zone-boundary point k = (0.5, 0, 0), is allowed: its Kane energy 2|p|²/m is 2.26 eV, as a mean over polarisations. Another strong transition lies only 0.07 eV higher, and isn't counted.", "Some polarisation reaches 1 per μm at 2.16 eV, and at 2.33 eV all of them do, a spread of 0.18 eV. The first polarisation lies along b and the last nearly perpendicular to the ab plane, 90° apart.", "Up to 9 eV, the mean ε₂, smoothed by 0.1 eV, has peaks of 13 at 2.6 eV, 15 at 4.0 eV and 3.5 at 8.2 eV.", "The mean index rises by 0.6117 from 656 to 486 nm, for an Abbe number of 4.7, which doesn't count, since the crystal absorbs at or near those wavelengths.", "Sunlight (AM1.5G) offers 12.2 mA/cm² above the band gap of 2.11 eV, of which a film 500 nm thick on a mirror, with no reflection at its front, absorbs 11.3. With only the radiative loss of a perfect absorber with that gap, a film's efficiency would be 18.9%.", "Spin–orbit coupling, which is left out, narrows the least direct gap by 0.79 eV, and may move the onsets by as much. The absorption at 589 nm could then be much stronger. A solar cell's efficiency could be far from this one."]}, "run_times": {"this_property": ["HSE06 single point with band energies (8 atoms, 45 k-points, bands at 9 k-points): 29 s on 16 vCPUs (Intel Xeon).", "r²SCAN+rVV10 single point with independent-particle optics (8 atoms, 60 k-points, 30-point k-mesh for the optics, 109 bands, k·p interpolation between the k-points): 60 s on 4 vCPUs (Intel Xeon).", "r²SCAN+rVV10 single point with independent-particle optics (8 atoms, 60 k-points, 1 k-point for the optics, 22 empty bands): 40 s on 4 vCPUs (Intel Xeon).", "Together these used 14 vCPU-minutes."]}}